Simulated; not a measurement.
{"formula": "Na3CePa2Te6", "space_group": "C2/m", "property": "magnetic ground state among collinear orders", "method": {"name": "r²SCAN+rVV10", "program": "dft", "known_error": "On compounds of Ce, Yb and the actinides in our tests, it told rightly whether a magnet has a net moment or is an antiferromagnet in 29 of 41, and gave moments to 30 of 43 that have no magnetic order. Its competing phases and elements may have used any of our builds. Put on one zero, their energies agreed within 0.13 meV per atom in nine of ten, but about one magnetic run in fifty ended in another state."}, "notes": ["The moments are spins alone, and a site's is that within a sphere whose radius is about 0.4 of its atom's shortest bond.", "A label such as Te2 counts that element's sites, in the structure's order.", "The values with spin–orbit coupling rest on a further run, with no atom moved and the spins started along c. All the others leave it out. A small change in Ce's spin doesn't show that the coupling matters little.", "Few compounds of Pa have been made, so a missing competing phase is likelier than usual.", "r²SCAN leaves the 4f electron of trivalent Ce at the Fermi level, which can make an insulator a metal. A partly filled 4f shell has several states in r²SCAN, and a calculation can end in one that is up to 0.1 eV per atom above the lowest.", "A partly filled 5f shell has several states in r²SCAN, and a calculation can end in one that is up to 0.1 eV per atom above the lowest, with another gap and another ranking of the magnetic orders. In our tests, r²SCAN's volumes for metals with moments on uranium, plutonium or americium ran from 6% too small to 15% too large.", "DFT can miss strong correlation in the 5f bands of protactinium, so the real states at the Fermi level may be quite different.", "r²SCAN+rVV10 can give a metal moments that are too large, or that the real one lacks, and can choose the wrong order.", "The moment on Ce is the spin alone, without the orbital moment, which opposes the spin and is usually larger."], "caution": "Some of these results are doubtful; see the notes after them.", "values": {"magnetic_order": "antiferromagnetic", "kind_of_order_is_decided_in_this_method": false, "net_moment_μB_per_formula_unit": 0.0, "site_moments_μB": {"Ce": [1.2, -1.2], "Pa": [1.44, -1.44], "Te2": [0.03, -0.03]}, "with_spin_orbit": {"sizes_of_spin_moments_μB": {"Ce": 1.23, "Pa": 1.29}}, "without_it_on_the_same_k_points": {"sizes_of_spin_moments_μB": {"Ce": 1.2, "Pa": 1.44}}, "list_of_orders": [{"order": "the ground state's order (spins opposed in none of the Pa–Pa pairs at 4.39 Å, none at 4.44 Å, all of the Ce–Ce pairs at 7.99 Å and none of the Ce–Pa pairs at 4.41 Å)", "energy_meV_per_magnetic_atom": -1.8}, {"order": "parallel spins", "energy_meV_per_magnetic_atom": 0}, {"order": "spins opposed in half of the Pa–Pa pairs at 4.39 Å, 1/4 at 4.44 Å, none of the Ce–Ce pairs at 7.99 Å and half of the Ce–Pa pairs at 4.41 Å", "energy_meV_per_magnetic_atom": 18.9}, {"order": "spins opposed in all of the Pa–Pa pairs at 4.39 Å, none at 4.44 Å, none of the Ce–Ce pairs at 7.99 Å and half of the Ce–Pa pairs at 4.41 Å", "energy_meV_per_magnetic_atom": 28}]}, "structure": {"cell": {"a": 7.747, "b": 13.247, "c": 7.952, "beta": 108.49}, "sites": [["Na", "2a", 0, 0, 0], ["Na", "4g", 0, 0.335, 0], ["Ce", "2d", 0, 0.5, 0.5], ["Pa", "4h", 0, 0.1649, 0.5], ["Te", "4i", 0.2444, 0, 0.7468], ["Te", "8j", 0.2483, 0.1702, 0.2562]], "relaxed_in": "r²SCAN+rVV10", "starting_structure": "a calculated one from the Alexandria database"}, "ground_state": {"method": "r²SCAN+rVV10", "program": "dft", "energy_above_hull_meV_per_atom": 32}, "notes_on_the_results": {"notes": ["By their coarse meshes of k-points, the list's energies can be several meV off.", "The moments on protactinium are the spins alone, without the orbital moment, which opposes the spin and is usually as large or larger. The real moments on protactinium, and their order, may be quite different, and in many such metals they vanish.", "The magnetic order is undecided, since the lowest states are too close to rank with confidence. One of them has a net moment of 5.0 μB per formula unit, and the values are for another. Pa spins are parallel out to 7.75 Å, and opposed in all of the Pa–Pa pairs at 7.95 Å and in all at 7.99 Å. Ce spins are parallel out to 7.75 Å, and opposed in all of the Ce–Ce pairs at 7.95 Å and in all at 9.18 Å. The spins form alternating (001) layers, 7.5 Å apart.", "This is the lowest state found from 16 collinear starts. The list's distances and energies, per Ce or Pa atom, are from rougher runs with fewer k-points, on the structure relaxed from parallel spins. With the two compared states relaxed and with the full k-points, this state lies 1.1 meV per Ce or Pa atom below parallel spins. The list leaves out further states, from +19.6 up.", "Spin–orbit coupling takes the ground state's density of states at the Fermi level from 0.60 to 0.83 per eV per atom. So large a change may come from a sharp peak, and is then unreliable."]}}